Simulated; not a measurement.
{"formula": "RbMg(CO3)F", "space_group": "P-62m", "property": "lattice thermal conductivity", "of": {"temperature_K": 300}, "method": {"name": "the phonons' Boltzmann equation with three-phonon, four-phonon and isotope scattering, and wave-like tunnelling between branches, on forces from r²SCAN", "program": "The DFT code, phono3py 4.13 and FourPhonon 1.3, with our own scripts for the force constants", "known_error": "In our tests near 300 K, some in PBEsol, crystals that were too anharmonic for this method or had imaginary modes came out at 0.3 to 4 times the measured value."}, "notes": ["An element's sites are numbered in the order in which the structure lists them.", "Wavevectors q are in the reciprocal axes of the conventional cell.", "The remaining notes are on the crystal's structure and ground state.", "The gap in r²SCAN is typically 20 to 30% too narrow, by our tests."], "caution": "Some of these results are doubtful; see the notes after them.", "structure": {"cell": {"a": 9.017, "c": 3.934}, "sites": [["Rb", "3f", 0.3846, 0, 0], ["Mg", "3g", 0.7211, 0, 0.5], ["C", "1b", 0, 0, 0.5], ["C", "2d", "1/3", "2/3", 0.5], ["O", "3g", 0.1425, 0, 0.5], ["O", "6k", 0.2012, 0.6849, 0.5], ["F", "3f", 0.7233, 0, 0]], "relaxed_in": "r²SCAN", "starting_structure": "a measured one from the Crystallography Open Database"}, "values": {"conductivity_W_per_m_K": null}, "ground_state": {"method": "r²SCAN", "program": "dft", "energy_above_hull_meV_per_atom": 0, "magnetic_order": "none"}, "notes_on_the_results": {"notes": ["The conductivity isn't settled, since at 300 K the calculated widths of its phonons are on average 37.1% of their frequencies, counting none as over 100%, and we trust this perturbation theory only up to 8%. Without four-phonon scattering, whose calculated rates are unsure once they are so high, the mean width would be 9.2%. The fitted force constants give no imaginary phonon.", "The solution itself came to 1.23 W/(m K), as a mean over directions. That and the figures below may be far off, and count as no values. In our tests, crystals that were too anharmonic mostly came out at 0.4 to 0.9 times their measured conductivities, but CuI at 4 times. The force constants were fitted to the forces in 68 randomly displaced supercells, with Born charges found by perturbation theory with r²SCAN.", "By direction, the solution came to 0.95 W/(m K) in the plane of a and b, and 1.80 along c.", "The heat capacity is 2.22 MJ/(m³ K). In displacements as large as classical thermal motion's, the cubic forces are 14% of the harmonic ones. The strongest bonds set that figure, which says little of a loosely held atom. Over all the modes, most of which carry little heat, the phonons' widths are on average 37.1% of their frequencies, and would be 9.2% without four-phonon scattering. Four-phonon collisions make 32% of the scattering of those that carry the heat.", "Half of the heat is carried by phonons below 340 cm⁻¹, and nine tenths below 464, in a spectrum that reaches 1577 and whose widest gap runs from 1163 to 1459. Half is carried by free paths of over 1.9 nm, in modes that hold 3.3% of the heat capacity. Half is carried by phonons that are faster than 3.9 km/s, and half by those that live longer than 0.39 ps. These medians follow whichever modes still carry the heat, so more scattering can raise them.", "By frequency, 55% of the heat is carried below 350 cm⁻¹, and from there, in steps of 50 cm⁻¹, the shares are 18, 13 and 11%, with 2% above 500. By branch, counted from the lowest at each wavevector, the first 6 carry 1, 1, 0, 1, 0 and 0%, and the other 57 together 96%.", "These are the 8 modes with the largest shares of the heat on this mesh of 325 wavevectors, each with its number of equivalent wavevectors, its frequency, speed and lifetime, and their joint share: branch 34 at q = (2/5, 1/5, 3/13), ×12, 301 cm⁻¹, 5.5 km/s, 0.67 ps, 2.1%; branch 42 at q = (1/5, 0, 5/13), ×12, 381 cm⁻¹, 5.6 km/s, 0.45 ps, 1.6%; branch 36 at q = (2/5, 1/5, 3/13), ×12, 310 cm⁻¹, 4.8 km/s, 0.66 ps, 1.5%; branch 36 at q = (1/5, 1/5, 3/13), ×12, 310 cm⁻¹, 4.8 km/s, 0.65 ps, 1.5%; branch 36 at q = (2/5, 0, 3/13), ×12, 310 cm⁻¹, 4.8 km/s, 0.63 ps, 1.5%; branch 34 at q = (1/5, 1/5, 3/13), ×12, 302 cm⁻¹, 5.4 km/s, 0.48 ps, 1.5%; branch 35 at q = (2/5, 0, 3/13), ×12, 307 cm⁻¹, 4.8 km/s, 0.60 ps, 1.4%; branch 42 at q = (1/5, 1/5, 5/13), ×12, 381 cm⁻¹, 5.3 km/s, 0.42 ps, 1.4%. The modes nearest Γ also stand for the longer waves that the mesh misses, so their shares, and those of the lowest frequencies, depend on the mesh. The four-phonon rates are sampled at random, so the lifetime and share of a mode that is scattered mostly that way can be far off.", "It would be 55% higher without four-phonon scattering, 2% higher with one isotope of each element, and 7% lower by relaxation times, which treat every collision as resisting the flow. Tunnelling between modes gives 56% of it, or 0.69 W/(m K), which is left out of the shares of the heat above. In grains of 100 nm, whose walls scatter every phonon, it is 1.22 W/(m K), or 99% as much. That includes 0.69 W/(m K) of tunnelling, which was calculated again with the walls' scattering added to the modes' widths. Of the heat in those grains, tunnelling aside, half is carried below 340 cm⁻¹ and nine tenths below 464, and the lowest three branches carry 2%. With tunnelling, the conductivity within such a grain is 0.95 W/(m K) along a, 0.95 along b and 1.77 along c. Tunnelling isn't calculated again for the mean values without four-phonon scattering and with one isotope of each element, but is held at 0.69 W/(m K).", "By the fitted force constants, the lowest optical mode at Γ is 43 cm⁻¹, moving the atoms mostly perpendicular to c, with 96% of its kinetic energy on O (96% on O2); and the lowest mode of the waves that double the cell, at M, is 45 cm⁻¹, moving the atoms mostly along c, with 38% of its kinetic energy on Rb, 34% on O (25% on O2), 14% on Mg and 11% on F. A mode can be low because its atoms are heavy, so these shares needn't show which atom is held most loosely.", "At 300 K its phonons are strongly damped. Heat then also shifts their frequencies, which is left out, and can change the value by a third or more. The widths and the four-phonon share may be too high, and the conductivity too low, since the crystal has stiff bonds, with phonons up to 1577 cm⁻¹, and where such bonds swing, as in a molecular ion, this method can overstate four-phonon scattering.", "A separate calculation of its harmonic spectrum, by frozen waves, found no imaginary mode at its own wavevectors."]}, "run_times": {"this_property": ["Drawing of randomly displaced supercells: 3 s on 4 vCPUs (Intel Xeon).", "r²SCAN single point, 12 runs: from 13 s to 19 s (both of those: 63 atoms, 4 k-points) on 4 vCPUs (AMD EPYC), summing to 3.2 min.", "r²SCAN single point, 60 runs: from 7 s (84 atoms, 4 k-points) to 23 s (105 atoms, 2×2×2 k-mesh) on 16 vCPUs (AMD EPYC), summing to 11 min.", "r²SCAN DFPT permittivity and Born charges with their ground state (21 atoms, 54 k-points, further k-points of its own for the field's response): 14 s on 16 vCPUs (AMD EPYC).", "phono3py and FourPhonon, phonon Boltzmann transport with three-phonon scattering and randomly sampled four-phonon processes, after a fit of force constants to given forces (21 atoms, 325 three-phonon q-points): 3.5 min on 16 vCPUs (Intel Xeon).", "Together these used 4.2 vCPU-hours."]}}